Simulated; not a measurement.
{"formula": "SrMgCo2Ge2", "space_group": "P-3m1", "property": "magnetic moments under pressure", "method": {"name": "r²SCAN, from cells of slightly less and more volume with the shape and atoms relaxed, at 0 K", "program": "dft", "known_error": "In our tests of r²SCAN on three strongly magnetic metals, the net moment's fall with pressure was within 12% of the measured one in two of them, but three times too small in YFe₂, and in 29 crystals whose d ln m/d ln V was 1 or more, another meta-GGA found no magnetic order in half, and typically differed by a factor of two in the rest."}, "notes": ["The remaining notes are on the crystal's structure and ground state.", "r²SCAN puts the magnetic metals Cr, Fe and Co too low in energy beside many of their compounds, so one that has been made can seem unstable, most of all where that element is among its competing phases.", "r²SCAN can give a metal moments that are too large, or that the real one lacks, and can choose the wrong order."], "caution": "The crystal's structure or ground state is in some doubt; see the notes after the results.", "values": {"log_moment_slope_with_log_volume": 1.66, "hydrostatic_bulk_modulus_GPa": 68.2}, "structure": {"cell": {"a": 4.181, "c": 7.297}, "sites": [["Sr", "1a", 0, 0, 0], ["Mg", "1b", 0, 0, 0.5], ["Co", "2d", "1/3", "2/3", 0.3688], ["Ge", "2d", "1/3", "2/3", 0.7019]], "relaxed_in": "r²SCAN", "starting_structure": "a calculated one from the Alexandria database"}, "ground_state": {"method": "r²SCAN", "program": "dft", "energy_above_hull_meV_per_atom": 67, "magnetic_order": "antiferromagnetic"}, "notes_on_the_results": {"notes": ["With 2% less and more volume (steps of 0.02 in ln V), and the shape and atoms relaxed, in the same magnetic order, the pressure changes by +1.42 and −1.30 GPa, which is a bulk modulus of 68.2 GPa. Each 1% of volume changes a by 0.29% and c by 0.42%.", "The integral of the spin density's size, which is 0.52 μB per atom, changes by −3.41% when squeezed and by +3.24% when stretched, so d ln m/d ln V is 1.66.", "The remaining notes are on the crystal's structure and ground state.", "In its magnetic order, a distortion strains the crystal by up to 0.4% and shifts atoms by up to 0.02 Å, which is averaged out in the structure that is given."]}, "run_times": {"this_property": ["r²SCAN relaxation in a fixed cell, 7 runs (12 atoms, 384 k-points, spin-polarised): from 25 s (2 steps) to 46 s (3 steps) on 16 vCPUs (AMD EPYC), summing to 4.4 min."]}}